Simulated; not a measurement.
{"formula": "YTiIrO6", "space_group": "C2/c", "property": "altermagnetism and spin splitting", "method": {"name": "r²SCAN", "program": "dft", "known_error": "Its classing of a given order agreed with a second analysis for all 137 antiferromagnets in our tests, so it is as sure as the calculated order and structure."}, "notes": ["The values leave out spin–orbit coupling.", "The remaining notes are on the crystal's structure and ground state.", "The magnetic orders were compared without spin–orbit coupling, which is strong on Ir, and can change which is lowest.", "r²SCAN can choose the wrong magnetic order, or give one to a crystal that really has none."], "caution": "The crystal's structure or ground state is in some doubt; see the notes after the results.", "values": {"is_altermagnet": false, "largest_spin_moment_within_a_sphere_μB": 0.81}, "structure": {"cell": {"a": 5.071, "b": 8.853, "c": 9.848, "beta": 91.01}, "sites": [["Y", "4a", 0, 0, 0], ["Ti", "4e", 0, 0.3454, 0.25], ["Ir", "4e", 0, 0.6651, 0.25], ["O", "8f", 0.1398, 0.4994, 0.1351], ["O", "8f", 0.1779, 0.1758, 0.6425], ["O", "8f", 0.1813, 0.1772, 0.1437]], "relaxed_in": "r²SCAN", "starting_structure": "a calculated one from the Alexandria database"}, "ground_state": {"method": "r²SCAN", "program": "dft", "energy_above_hull_meV_per_atom": 64, "magnetic_order": "antiferromagnetic"}, "notes_on_the_results": {"notes": ["In the calculated order, spins are parallel out to 5.10 Å, and opposed in all of the Ir–Ir pairs at 5.70 Å and in all at 5.73 Å. The real crystal's pattern can be another.", "It isn't an altermagnet, since an inversion takes one spin's atoms to the other's, which makes the two spins' bands the same at every k-point. None of the orders that were searched is one.", "The remaining notes are on the crystal's structure and ground state.", "The crystal's relaxation began in space group P-31c with 18 atoms in the primitive cell, and didn't keep that symmetry.", "Without a U, the gap in r²SCAN of a compound with moments on an open d shell can be several times too narrow.", "By the formula's charges, its Ir has four 5d electrons, and in an octahedron spin–orbit coupling usually leaves such an ion with no moment (J = 0). So the real crystal may well have no moments on Ir, and no order of them. In our tests K₂OsBr₆ and Ba₂YIrO₆ kept their moments even with the coupling, though both are really non-magnetic (Warzanowski et al., doi:10.1103/PhysRevB.108.125120, 2023; and Hammerath et al., arXiv:1707.06027, 2017)."]}}